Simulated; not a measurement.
{"formula": "Ba12Cu5In", "space_group": "Immm", "property": "electric field gradients and quadrupole couplings", "method": {"name": "r²SCAN", "program": "dft", "known_error": "These runs use the DFT code's usual PAW data, as the ground state did."}, "notes": ["The gradients are for atoms at rest. Vzz is the tensor's principal value of largest size. A coupling is the size of eQVzz/h, for the isotope's tabulated quadrupole moment Q (Stone, IAEA, INDC(NDS)-0833, 2021). A site's number counts its element's sites in the structure's order.", "Spin–orbit coupling is left out, which can move the gradients at and beside In. In our tests it moved some heavy elements' by next to nothing, and Bi's in Bi₂Se₃ by over half.", "The gradients are those of the magnetic state, whose order, uneven filling of the orbitals or slight distortion can give a site a gradient or an asymmetry that the structure's symmetry forbids. Where it makes a site's atoms differ, the largest is given. An NQR line leaves out the hyperfine field of that order, which would split it.", "The remaining notes are on the crystal's structure and ground state.", "r²SCAN can give a metal moments that are too large, or that the real one lacks, and can choose the wrong order."], "caution": "Some of these results are doubtful; see the notes after them.", "structure": {"cell": {"a": 10.882, "b": 11.584, "c": 11.756}, "sites": [["Ba", "8l", 0, 0.1753, 0.2317], ["Ba", "8m", 0.3164, 0, 0.3362], ["Ba", "8n", 0.2831, 0.1741, 0], ["Cu", "2a", 0, 0, 0], ["Cu", "4g", 0, 0.3352, 0], ["Cu", "4j", 0.5, 0, 0.1033], ["In", "2c", 0.5, 0.5, 0]], "relaxed_in": "r²SCAN", "starting_structure": "a guess, made by putting other elements into a known structure and scaling its cell"}, "values": {"sites": {"Ba1": {"Vzz_1e21_V_per_m2": -6.44, "asymmetry": 0.64, "isotope": "137Ba", "quadrupole_coupling_size_MHz": 36.8, "highest_NQR_line_MHz": 19.6}, "Ba2": {"Vzz_1e21_V_per_m2": -2.31, "asymmetry": 0.64, "isotope": "137Ba", "quadrupole_coupling_size_MHz": 13.2, "highest_NQR_line_MHz": 7.02}, "Ba3": {"Vzz_1e21_V_per_m2": -5.64, "asymmetry": 0.57, "isotope": "137Ba", "quadrupole_coupling_size_MHz": 32.2, "highest_NQR_line_MHz": 17.0}, "Cu1": {"Vzz_1e21_V_per_m2": -2.97, "asymmetry": 0.38, "Vzz_axis": "along a", "isotope": "63Cu", "quadrupole_coupling_size_MHz": 15.8, "highest_NQR_line_MHz": 8.09}, "Cu2": {"Vzz_1e21_V_per_m2": -2.7, "asymmetry": 0.81, "Vzz_axis": "along a", "isotope": "63Cu", "quadrupole_coupling_size_MHz": 14.4, "highest_NQR_line_MHz": 7.93}, "Cu3": {"Vzz_1e21_V_per_m2": 2.86, "asymmetry": 0.21, "Vzz_axis": "along a", "isotope": "63Cu", "quadrupole_coupling_size_MHz": 15.2, "highest_NQR_line_MHz": 7.66}, "In": {"Vzz_1e21_V_per_m2": 5.9, "asymmetry": 0.16, "isotope": "115In", "quadrupole_coupling_size_MHz": 110, "highest_NQR_line_MHz": 18.3}}}, "ground_state": {"method": "r²SCAN", "program": "dft", "energy_above_hull_meV_per_atom": null, "magnetic_order": "ferromagnetic", "kind_of_order_is_decided_in_this_method": false}, "notes_on_the_results": {"notes": ["At Ba1, Ba2, Ba3 and In, a coarser mesh of k-points may change the gradient by up to a quarter, or by 0.04 × 10²¹ V/m² where it is small.", "Where the asymmetry is near 1, Vzz's sign and axis say little.", "The remaining notes are on the crystal's structure and ground state.", "The magnetic order is undecided, since no order with opposed spins was tried.", "We don't give the energy above the hull, which is in doubt."]}, "run_times": {"this_property": ["r²SCAN single point with electric field gradients (18 atoms, 256 k-points, spin-polarised): 9.1 min on 16 vCPUs (Intel Xeon).", "r²SCAN single point with electric field gradients on a coarser k-mesh as a check (18 atoms, 5×5×5 k-mesh, spin-polarised): 2.2 min on 16 vCPUs (Intel Xeon).", "Together these used 3.0 vCPU-hours."]}}